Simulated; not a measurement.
{"formula": "Nd4InSbS9", "space_group": "P4_32_12", "property": "a calculation that gave no result", "of": "relaxed structure and ground state", "method": {"name": "optB86b-vdW", "program": "VASP 6.6.1", "in_general": "The crystal is relaxed with density functional theory in VASP, a plane-wave PAW code, using optB86b-vdW, a nonlocal van der Waals functional, with spin. DFT starts from a learned potential's guess (PET-MAD or PET-OMat) where that lies near the starting structure, and from the starting structure too where the guess goes far. A few collinear magnetic orders are tried wherever a moment survives, and the relaxation keeps the starting symmetry unless such an order lowers it. All this is at 0 K, for perfectly ordered crystals, without zero-point energy, spin–orbit coupling or a Hubbard U. VASP gives the energies, forces and stresses, and our own optimiser moves the atoms and the cell, with the stress corrected for the finite cutoff."}, "notes": ["Its times may leave out other runs that it had begun."], "structure": {"relaxed_in": null, "starting_structure": "a measured one from the Crystallography Open Database", "before_relaxation": {"space_group": "P4_32_12", "cell": {"a": 10.072, "c": 27.829}, "sites": [["Nd", "8b", 0.0016, 0.233, 0.3007], ["Nd", "8b", 0.0103, 0.3494, 0.4472], ["Nd", "8b", 0.0562, 0.7277, 0.5924], ["Nd", "8b", 0.0597, 0.2756, 0.5883], ["In", "8b", 0.013, 0.7957, 0.4531], ["Sb", "8b", 0.0092, 0.1414, 0.8054], ["S", "4a", 0.193, 0.193, 0], ["S", "4a", 0.8165, 0.8165, 0], ["S", "8b", 0.001, 0.4967, 0.7814], ["S", "8b", 0.0036, 0.6021, 0.401], ["S", "8b", 0.0047, 0.9904, 0.3989], ["S", "8b", 0.0099, 0.1771, 0.7112], ["S", "8b", 0.02, 0.812, 0.7003], ["S", "8b", 0.1766, 0.7015, 0.8736], ["S", "8b", 0.1899, 0.2981, 0.372], ["S", "8b", 0.1975, 0.7934, 0.9943]]}}, "notes_on_the_results": {"notes": ["It was stopped before it finished."]}, "run_times": {"this_calculation": ["The learned potential PET-OMat, first guess at the structure, which DFT may not use (120 atoms): 18 s on 4 vCPUs (Intel Xeon).", "VASP, optB86b-vdW single point, 2 runs (120 atoms): 2.1 h (4 k-points, spin-polarised, light settings) and 4.0 h (18 k-points) on 32 vCPUs (AMD EPYC).", "The learned potential PET-OMat, finite-difference Hessian to precondition DFT's relaxation (120 atoms): 26 s on 4 vCPUs (Intel Xeon).", "VASP, optB86b-vdW relaxation (120 atoms, 4 k-points, 4 steps): 4.2 h on 32 vCPUs (AMD EPYC).", "VASP, optB86b-vdW single point with band energies, unfinished, 2 runs (120 atoms): 10 h (9 k-points) and 10 h (18 k-points) on 32 vCPUs (AMD EPYC).", "Together these used 972 vCPU-hours."]}}